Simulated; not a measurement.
{"material": "amorphous SiO₂/largely crystalline HfO₂ with an oxide layer of Dy, at 3.6×10¹⁴ cations/cm²", "family": "thinner and thicker dipole layers between amorphous silica and largely crystalline hafnia", "design": {"dopant": "Dy", "codopant": null, "share": 50, "cations": 4}, "added_cations_1e14_per_cm2": {"Dy": 3.63}, "method": "Learned potentials made this structure. NEP89 quenched the two films, and PET-MAD relaxed them, and then, with every mass set to 25 u, melted the middle of the stack at 5000 K, held it at 3200 K for 4.5 ps, cooled it to 1400 K in 9 ps and then to 100 K, and relaxed it. r²SCAN in our DFT code at 500 eV (PAW, Γ point, dipole correction) then relaxed it for up to 12 steps, towards 0.12 eV/Å. Atoms tagged 0 stayed where the potentials put them, and those tagged 2 moved as one body. The undoped stacks' and crystalline oxides' values were calculated beforehand in our DFT code, with the same PAW files. A threshold shift is the vacuum step of a blank, which is the same stack with a layer of HfO₂, less this stack's. The learned potential is poor for open 4f shells, so it melted Y in place of Dy, and only the DFT relaxation tells the two apart. There Dy is trivalent, with its 4f electrons held in the core, so their levels are left out of the gap. The blank's layer has as many cations as this one. What HSE06 adds to the blank is taken from a blank with eight. No cell was tested for whether bonds still join the silica to the hafnia.", "check_against_measurements": "At this dose the method failed its check. With La, Al and Y, mean shifts from the blank were 0.165 V off, where predicting no shift gives 0.166, though the three came out in the measured order. From the stack with no layer, which wasn't the check's zero, they were 0.05 V off. The measured values were interpolated or scaled from other doses, and the other elements and quantities are unchecked at this one. Measured with Dy alone, in other stacks: about −0.25 V from a 1 nm cap, of which an unknown share reached the interface (Van Elshocht et al., Journal of Vacuum Science and Technology B 27, 209, 2009).", "limits": "There is no silicon channel, gate metal or fixed charge, and the layer was put at the interface by hand. The potentials have no explicit long-range electrostatics. PET-MAD's energies favour large dipoles more than r²SCAN's do, so it probably exaggerates differences between layers. The slab's free faces can set its gap. The melt's height is fixed by an assumed volume for each oxide, which the added thickness mostly repeats.", "note": "This is one small glass. Its step scatters from glass to glass by 0.6 to 1.2 V, depending on the layer, so only the mean of many is a prediction. A state's shares are as our DFT code divides it among the atoms, and another division would give other shares.", "caution": "Some of these results are doubtful; see the notes after them.", "zero_of_the_shifts": "The blank only adds HfO₂ to HfO₂, which should shift nothing, yet its vacuum step lies 0.21 ± 0.05 V from that of the stack with no layer, for an unknown cause. So the zero of these shifts is unsure by about that much, and those from the blank were mostly more negative than the measured ones. This layer's mean shift is negative from the blank and positive from the stack with no layer, so the calculation doesn't show which way it moves a threshold.", "threshold_shift_of_all_cells_V": {"mean": -0.096, "standard_error": 0.072, "cells": 127, "mean_from_the_stack_with_no_layer": 0.116}, "r2SCAN": {"vacuum_step_hafnia_less_silica_eV": -1.433, "slab_gap_eV": 3.974, "highest_filled_state_shares": {"Si": 0.0, "O": 0.93, "Hf": 0.01, "Dy": 0.06}, "lowest_empty_state_shares": {"Si": 0.0, "O": 0.4, "Hf": 0.59, "Dy": 0.0}, "threshold_shift_V": -0.112, "largest_force_left_eV_per_angstrom": 0.176, "dopants": {"Dy": {"effective_coordination_number": 4.94, "oxygen_bond_angstrom": 2.27, "share_of_its_oxygens_on_Si": 0.38, "share_of_its_oxygens_on_Hf": 0.56}}, "Si_O_Si_bridges": 47, "oxygens_on_one_Si": 3, "O_O_bonds": 0}, "structure_from_the_learned_potentials": {"cell_angstrom": [10.5, 10.5, 28.0], "elements": "Si O Si Si Si O O O O Si O O Si O O O O O Si O O Si O O Si Si O Si O Si O O O O Si O O Si O Si O O O Si Si O Si Si Si O Si O O O Si O O O O O O O O Si O O O O O Si O O O Hf Hf Hf Hf Hf Hf O Hf O Hf O O O O O Hf Hf O O O O Hf O O O Hf O O O O O Hf O O O O Hf Hf Hf Hf O O O O O O O O Hf O Hf O O O Hf O O O O Hf O O O O Hf O Hf O O Hf O Dy Dy O O O Dy O O O Dy", "tags": "1111011000111011111000110010011000100100011110010011110001100100001101111212212111112121222112222111121212112122121122111121122111221122222212221111111111", "positions_angstrom": [[9.173, 8.515, 11.869], [8.997, 10.112, 12.051], [6.305, 7.899, 11.878], [2.263, 7.223, 9.518], [8.864, 7.868, 6.402], [10.412, 1.832, 11.749], [1.578, 5.863, 10.155], [5.533, 2.681, 6.74], [7.373, 4.471, 6.1], [2.384, 2.802, 8.955], [3.394, 0.7, 13.094], [9.231, 3.863, 10.351], [4.897, 4.965, 11.944], [10.433, 10.126, 8.631], [4.489, 10.277, 10.702], [8.748, 1.1, 9.849], [9.205, 8.102, 10.293], [3.3, 1.773, 9.754], [7.933, 7.498, 9.469], [9.747, 3.645, 5.451], [7.304, 3.575, 8.544], [9.928, 2.061, 5.831], [4.462, 4.956, 13.668], [2.666, 8.677, 13.395], [4.35, 5.27, 8.86], [6.373, 3.944, 7.25], [2.21, 8.258, 10.776], [0.784, 9.171, 7.618], [3.167, 4.187, 8.74], [1.932, 5.183, 11.584], [0.688, 4.27, 12.109], [6.188, 0.344, 5.721], [8.029, 0.079, 7.566], [1.421, 7.861, 8.304], [0.062, 3.249, 11.002], [2.064, 2.247, 7.492], [4.922, 0.519, 8.074], [6.367, 2.222, 11.707], [10.311, 8.581, 6.482], [8.949, 4.845, 6.233], [3.718, 6.763, 8.939], [2.055, 6.395, 12.642], [5.507, 6.527, 12.207], [8.501, 4.529, 9.089], [4.684, 0.958, 9.629], [1.906, 10.106, 6.935], [2.13, 1.106, 6.359], [9.017, 1.076, 11.441], [5.07, 1.144, 6.574], [5.334, 5.141, 7.591], [4.594, 10.452, 12.344], [5.402, 9.027, 12.645], [5.901, 1.902, 10.182], [7.884, 5.902, 9.645], [7.746, 10.481, 5.961], [3.649, 1.097, 5.775], [9.071, 6.394, 5.727], [5.124, 5.047, 10.26], [5.928, 3.685, 12.23], [9.815, 1.931, 7.46], [0.899, 1.515, 5.36], [7.832, 7.845, 12.522], [9.45, 4.824, 7.79], [9.256, 0.728, 8.399], [8.181, 7.773, 7.887], [7.981, 8.925, 5.521], [3.272, 4.29, 11.704], [7.93, 2.091, 12.03], [8.751, 1.072, 5.244], [1.724, 8.024, 12.33], [6.606, 8.081, 10.252], [1.053, 3.067, 9.771], [1.843, 8.976, 18.787], [7.045, 9.095, 22.327], [5.327, 7.463, 17.295], [8.795, 6.511, 21.228], [5.293, 1.259, 21.226], [3.555, 4.941, 18.687], [5.293, 6.509, 21.229], [8.793, 6.198, 19.136], [7.049, 4.78, 18.645], [5.184, 2.932, 15.405], [8.792, 2.19, 17.52], [5.15, 3.705, 18.454], [1.792, 10.39, 22.697], [5.539, 6.949, 15.373], [0.048, 5.102, 20.749], [1.74, 6.207, 19.027], [0.044, 9.098, 22.328], [1.793, 6.509, 21.233], [0.041, 10.352, 20.744], [1.751, 0.995, 19.017], [10.344, 6.036, 17.112], [3.542, 10.347, 20.742], [0.044, 3.846, 22.33], [7.045, 2.372, 20.938], [1.792, 2.696, 22.753], [8.812, 3.655, 18.97], [8.791, 7.502, 17.561], [3.536, 1.196, 17.073], [10.355, 3.441, 16.95], [8.795, 7.947, 22.755], [1.943, 3.712, 18.359], [5.293, 10.388, 22.699], [7.016, 10.04, 18.634], [0.045, 7.628, 20.938], [7.148, 6.061, 17.145], [8.676, 4.965, 14.69], [8.792, 10.388, 22.703], [3.524, 10.14, 18.531], [8.795, 1.26, 21.228], [3.544, 9.095, 22.326], [0.105, 10.045, 18.616], [1.794, 7.949, 22.756], [5.332, 0.986, 19.042], [3.627, 6.091, 17.131], [7.046, 10.345, 20.742], [3.543, 7.622, 20.94], [5.241, 8.998, 18.764], [5.351, 6.211, 19.086], [3.52, 8.618, 16.914], [5.472, 2.133, 17.182], [0.043, 2.38, 20.935], [1.643, 2.157, 17.065], [0.003, 8.564, 17.104], [7.045, 7.622, 20.939], [8.791, 5.138, 22.7], [1.79, 7.426, 17.248], [8.801, 0.972, 19.106], [8.816, 8.951, 18.974], [5.294, 2.696, 22.752], [3.54, 5.095, 20.746], [0.04, 4.777, 18.63], [7.214, 3.438, 17.017], [7.041, 5.096, 20.744], [3.543, 2.373, 20.939], [5.292, 5.137, 22.702], [3.542, 3.844, 22.33], [8.795, 2.696, 22.755], [1.791, 1.261, 21.224], [1.936, 3.045, 15.28], [5.294, 7.947, 22.753], [7.044, 3.844, 22.328], [1.794, 5.139, 22.709], [3.632, 6.966, 14.379], [3.656, 2.726, 13.902], [5.737, 1.108, 12.676], [10.48, 0.917, 17.057], [7.125, 8.602, 17.131], [6.604, 4.931, 15.101], [7.131, 0.906, 17.083], [0.101, 8.116, 12.503], [1.691, 6.609, 15.405], [0.208, 4.886, 15.154]]}, "structure_after_r2SCAN": {"cell_angstrom": [10.5, 10.5, 28.0], "elements": "Si O Si Si Si O O O O Si O O Si O O O O O Si O O Si O O Si Si O Si O Si O O O O Si O O Si O Si O O O Si Si O Si Si Si O Si O O O Si O O O O O O O O Si O O O O O Si O O O Hf Hf Hf Hf Hf Hf O Hf O Hf O O O O O Hf Hf O O O O Hf O O O Hf O O O O O Hf O O O O Hf Hf Hf Hf O O O O O O O O Hf O Hf O O O Hf O O O O Hf O O O O Hf O Hf O O Hf O Dy Dy O O O Dy O O O Dy", "tags": "1111011000111011111000110010011000100100011110010011110001100100001101111212212111112121222112222111121212112122121122111121122111221122222212221111111111", "positions_angstrom": [[9.168, 8.574, 11.851], [9.065, 10.172, 12.072], [6.367, 7.68, 11.881], [2.264, 7.237, 9.509], [8.864, 7.868, 6.402], [10.415, 1.903, 11.79], [1.562, 5.879, 10.123], [5.533, 2.681, 6.74], [7.373, 4.471, 6.1], [2.384, 2.802, 8.955], [3.673, 0.682, 12.976], [9.239, 3.875, 10.344], [4.903, 4.832, 11.932], [10.433, 10.126, 8.631], [4.49, 10.138, 10.603], [8.779, 1.124, 9.859], [9.155, 8.187, 10.272], [3.275, 1.732, 9.749], [7.927, 7.495, 9.46], [9.747, 3.645, 5.451], [7.304, 3.575, 8.544], [9.928, 2.061, 5.831], [4.393, 4.97, 13.576], [2.549, 8.76, 13.401], [4.35, 5.27, 8.86], [6.373, 3.944, 7.25], [2.198, 8.305, 10.737], [0.784, 9.171, 7.618], [3.167, 4.187, 8.74], [1.947, 5.207, 11.545], [0.666, 4.357, 12.113], [6.188, 0.344, 5.721], [8.029, 0.079, 7.566], [1.421, 7.861, 8.304], [0.068, 3.302, 11.009], [2.064, 2.247, 7.492], [4.922, 0.519, 8.074], [6.361, 2.0, 11.704], [10.311, 8.581, 6.482], [8.949, 4.845, 6.233], [3.718, 6.763, 8.939], [2.169, 6.459, 12.53], [5.934, 6.168, 12.217], [8.505, 4.53, 9.082], [4.65, 0.897, 9.619], [1.906, 10.106, 6.935], [2.13, 1.106, 6.359], [9.034, 1.132, 11.454], [5.07, 1.144, 6.574], [5.334, 5.141, 7.591], [4.715, 10.224, 12.234], [5.222, 8.657, 12.55], [5.878, 1.817, 10.169], [7.92, 5.903, 9.651], [7.746, 10.481, 5.961], [3.649, 1.097, 5.775], [9.071, 6.394, 5.727], [5.108, 4.993, 10.268], [5.646, 3.343, 12.292], [9.815, 1.931, 7.46], [0.899, 1.515, 5.36], [7.851, 7.917, 12.543], [9.45, 4.824, 7.79], [9.256, 0.728, 8.399], [8.181, 7.773, 7.887], [7.981, 8.925, 5.521], [3.218, 4.226, 11.648], [7.929, 2.165, 12.009], [8.751, 1.072, 5.244], [1.704, 8.066, 12.285], [6.578, 7.977, 10.263], [1.07, 3.086, 9.797], [1.834, 8.742, 18.551], [7.027, 8.821, 22.099], [5.315, 7.24, 17.118], [8.777, 6.237, 21.0], [5.275, 0.985, 20.998], [3.537, 4.7, 18.458], [5.275, 6.234, 21.001], [8.769, 5.937, 18.901], [7.024, 4.53, 18.417], [5.119, 2.828, 15.219], [8.765, 1.959, 17.289], [5.119, 3.461, 18.222], [1.774, 10.116, 22.469], [5.564, 6.848, 15.192], [0.03, 4.828, 20.521], [1.726, 5.953, 18.817], [0.026, 8.824, 22.1], [1.775, 6.235, 21.005], [0.023, 10.077, 20.516], [1.736, 0.75, 18.79], [10.348, 5.814, 16.917], [3.524, 10.072, 20.514], [0.026, 3.571, 22.102], [7.027, 2.098, 20.71], [1.774, 2.422, 22.525], [8.79, 3.395, 18.751], [8.769, 7.27, 17.345], [3.51, 0.977, 16.84], [10.32, 3.222, 16.729], [8.777, 7.672, 22.527], [1.927, 3.474, 18.129], [5.275, 10.114, 22.47], [6.998, 9.819, 18.402], [0.027, 7.354, 20.71], [7.103, 5.835, 16.935], [8.647, 4.845, 14.523], [8.774, 10.114, 22.474], [3.502, 9.92, 18.292], [8.777, 0.986, 21.0], [3.526, 8.821, 22.098], [0.079, 9.808, 18.385], [1.776, 7.675, 22.528], [5.307, 0.749, 18.805], [3.613, 5.859, 16.902], [7.028, 10.071, 20.514], [3.525, 7.347, 20.712], [5.202, 8.771, 18.541], [5.327, 5.954, 18.873], [3.493, 8.369, 16.64], [5.448, 1.921, 16.932], [0.025, 2.105, 20.707], [1.614, 1.935, 16.836], [-0.023, 8.338, 16.889], [7.027, 7.348, 20.711], [8.773, 4.863, 22.472], [1.747, 7.19, 17.062], [8.776, 0.714, 18.868], [8.802, 8.7, 18.761], [5.276, 2.422, 22.524], [3.522, 4.82, 20.518], [0.015, 4.525, 18.412], [7.193, 3.212, 16.792], [7.023, 4.822, 20.516], [3.525, 2.098, 20.711], [5.274, 4.863, 22.474], [3.524, 3.57, 22.102], [8.777, 2.422, 22.527], [1.773, 0.987, 20.996], [1.873, 2.878, 15.086], [5.276, 7.673, 22.525], [7.026, 3.569, 22.1], [1.776, 4.864, 22.481], [3.586, 7.024, 14.332], [3.586, 2.72, 13.729], [6.099, 0.596, 12.459], [10.462, 0.694, 16.84], [7.107, 8.377, 16.941], [6.558, 4.835, 14.879], [7.1, 0.681, 16.854], [0.084, 8.081, 12.44], [1.651, 6.426, 15.212], [0.178, 4.698, 14.958]]}, "notes_on_the_results": {"known_limit": "Where our DFT code holds a lanthanide's 4f shell in the core, it uses pslibrary's PAW files with an added f projector. That projector was set by agreement with VASP, so a repeat in VASP isn't wholly independent. "}, "run_times": ["melt and quench of 2 cells with the learned potential PET-MAD, 64 runs (154 atoms): 2,453 to 8,651 s each on 4 vCPUs (AMD EPYC, Intel Xeon).", "r²SCAN relaxation in our DFT code, 128 runs (154 atoms): 119 to 1,497 s each on 16 vCPUs (AMD EPYC, Intel Xeon).", "HSE06 single point in our DFT code, 4 runs (154 atoms): 420 to 805 s each on 16 vCPUs (AMD EPYC, Intel Xeon)."]}